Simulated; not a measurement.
{"material": "amorphous Mg₀.₆Ga₀.₄O₁.₂ on 4H-SiC", "family": "amorphous insulators on GaN and silicon carbide", "design": {"channel": "4H-SiC", "host": "Mg", "guest": "Ga", "share": 0.4, "nitrogen": 0}, "what": "one cell of amorphous Mg₀.₆Ga₀.₄O₁.₂", "formula": "Ga24Mg36O72", "method": "Quenched from the melt with the learned potential PET-MAD, which also gave the vibrations, and relaxed with its cell in r²SCAN (our DFT code). The gap with vibrations is from one snapshot, so its difference from the gap at rest is noisy. A gap is at Γ. It passes over one filled level for every 20 anions, and up to as many empty ones that are spread over fewer than ten atoms. The optical permittivity is from r²SCAN in VASP.", "check_against_measurements": {"summary": "Barriers for holes were compared with 18 photoemission values from three groups, mostly of simple oxides on GaN. A change of insulator within one group's values was 0.63 eV off, against 1.03 eV for predicting no change, but among the metal oxides alone it was hardly better than predicting no change. Barriers for electrons failed the same check (1.6 eV off, no better than no change), and oxynitrides, the interface's own dipole and the other properties are unchecked.", "properties": {"barrier for holes": {"bar": "missed, with an error in a change of 0.63 eV, where 0.5 was allowed and predicting no change gives 1.03", "least_change_taken_as_resolved": "0.65 eV"}}, "failed": {"barrier for electrons": "an error in a change of 1.63 eV, against a bar of 0.50 and 1.60 for predicting no change"}}, "known_limit": "Against 12 measured cases on GaN and SiC, ten of this method's conduction edges were within about 0.8 eV, as often high as low. MgO's was about 3 eV too low, and that of an oxide of Al and Ti 1.5 eV too high. So a change in the barrier for electrons between insulators was no better than predicting none.", "caveats": ["By our own rule, a cell is partly crystallised if its cations' strongest Bragg peak is over half a perfect crystal's. Glassy ones have 0.15 to 0.4 of it, and some lie between.", "The hybrid's gaps of these glasses can miss those of real films by about 2 eV either way. Silica's is 9.9 eV against a measured 8.9 (Afanas'ev and Stesmans, 2000), and MgO's barriers on GaN are 2.3 eV for holes and 0.1 for electrons, against a measured 1.2 and 2.8 (Supardan and colleagues, 2019)."], "quench_ps": 14.1, "partly_crystallised": false, "density_g_cm3": 3.823, "optical_permittivity_zz": 3.07, "gap_ev": {"r2scan": 2.942, "hse06": 4.009, "dielectric_dependent_pbe0": 5.473, "dielectric_dependent_pbe0_with_vibrations": 5.229}, "cations": {"Ga": {"anions_around": 4.208, "median_bond_angstrom": 1.865}, "Mg": {"anions_around": 4.556, "median_bond_angstrom": 2.022}}, "largest_force_left_ev_angstrom": 0.035, "structure_from_learned_potential": {"lattice_angstrom": [[11.699, 0.0, 0.0], [0.0, 11.699, 0.0], [0.0, 0.0, 11.699]], "sites_fractional": [["Mg", 0.4849, 0.3164, 0.4784], ["Ga", 0.5458, 0.3646, 0.7953], ["O", 0.1809, 0.2512, 0.6954], ["O", 0.7973, 0.2725, 0.374], ["O", 0.599, 0.8814, 0.1747], ["O", 0.318, 0.3256, 0.5112], ["Mg", 0.0071, 0.3148, 0.6825], ["Mg", 0.3424, 0.3114, 0.6817], ["Ga", 0.4426, 0.2423, 0.968], ["O", 0.1021, 0.1659, 0.946], ["O", 0.5621, 0.1067, 0.9716], ["Ga", 0.9224, 0.7616, 0.8806], ["O", 0.5614, 0.7268, 0.7457], ["Mg", 0.4195, 0.7632, 0.5189], ["O", 0.852, 0.1877, 0.0177], ["O", 0.242, 0.021, 0.795], ["Mg", 0.2059, 0.1942, 0.5229], ["O", 0.0129, 0.2176, 0.532], ["Ga", 0.1458, 0.7307, 0.4692], ["O", 0.1996, 0.9682, 0.2025], ["O", 0.9638, 0.6954, 0.7334], ["O", 0.9327, 0.3785, 0.8433], ["O", 0.8205, 0.5562, 0.4211], ["Ga", 0.5818, 0.506, 0.5888], ["O", 0.7051, 0.4417, 0.2093], ["O", 0.9811, 0.2124, 0.2396], ["O", 0.8886, 0.0476, 0.393], ["Mg", 0.4881, 0.5508, 0.3338], ["Mg", 0.7307, 0.701, 0.4182], ["O", 0.9844, 0.4743, 0.6305], ["Mg", 0.7165, 0.7094, 0.7088], ["Mg", 0.2732, 0.9698, 0.3895], ["Ga", 0.4969, 0.8654, 0.7448], ["O", 0.5842, 0.4541, 0.4374], ["O", 0.3225, 0.5377, 0.3647], ["Ga", 0.7734, 0.8473, 0.169], ["Mg", 0.602, 0.8955, 0.348], ["Ga", 0.5734, 0.3521, 0.175], ["Mg", 0.3326, 0.3792, 0.2581], ["Mg", 0.8727, 0.0247, 0.9591], ["O", 0.2088, 0.2269, 0.1983], ["O", 0.4825, 0.8921, 0.903], ["Mg", 0.9661, 0.5379, 0.3435], ["Ga", 0.2511, 0.9293, 0.652], ["O", 0.3358, 0.1383, 0.0106], ["Mg", 0.6376, 0.1422, 0.7384], ["Ga", 0.8542, 0.0769, 0.7106], ["Ga", 0.0785, 0.5795, 0.6993], ["O", 0.3825, 0.7809, 0.1413], ["Mg", 0.3127, 0.0912, 0.167], ["O", 0.3188, 0.3736, 0.9639], ["Mg", 0.4317, 0.613, 0.7479], ["O", 0.6626, 0.2175, 0.152], ["O", 0.5226, 0.3676, 0.6387], ["Ga", 0.7918, 0.541, 0.1296], ["O", 0.9982, 0.67, 0.9811], ["O", 0.3621, 0.8196, 0.6768], ["O", 0.9346, 0.8489, 0.1913], ["O", 0.8129, 0.7415, 0.576], ["O", 0.3048, 0.0414, 0.5545], ["O", 0.9389, 0.9775, 0.6235], ["Mg", 0.6858, 0.2287, 0.9807], ["O", 0.5657, 0.6951, 0.3228], ["Ga", 0.9639, 0.8192, 0.6219], ["Mg", 0.8196, 0.2142, 0.1983], ["Mg", 0.2998, 0.5061, 0.537], ["Ga", 0.9526, 0.2667, 0.3939], ["Ga", 0.2699, 0.4785, 0.8599], ["O", 0.5271, 0.8858, 0.4943], ["O", 0.974, 0.1626, 0.7712], ["Mg", 0.409, 0.047, 0.8716], ["Ga", 0.2109, 0.588, 0.2625], ["O", 0.7501, 0.6959, 0.1128], ["O", 0.4422, 0.2385, 0.8064], ["O", 0.1339, 0.07, 0.4135], ["O", 0.0467, 0.3605, 0.0458], ["O", 0.1694, 0.6918, 0.1445], ["Mg", 0.7756, 0.4341, 0.8152], ["Mg", 0.1728, 0.6665, 0.9692], ["O", 0.2753, 0.8101, 0.4406], ["O", 0.6478, 0.0581, 0.314], ["O", 0.7567, 0.0385, 0.8288], ["Mg", 0.9852, 0.498, 0.9597], ["Ga", 0.6859, 0.6605, 0.9661], ["Ga", 0.531, 0.742, 0.1745], ["Mg", 0.8589, 0.5717, 0.5835], ["O", 0.2285, 0.8274, 0.9698], ["O", 0.4547, 0.601, 0.571], ["O", 0.3339, 0.6154, 0.9173], ["Mg", 0.6283, 0.0487, 0.1413], ["Mg", 0.0947, 0.0927, 0.2503], ["O", 0.7592, 0.8345, 0.3326], ["O", 0.7553, 0.9637, 0.0578], ["Ga", 0.1367, 0.1408, 0.7958], ["O", 0.397, 0.0437, 0.2991], ["Mg", 0.2071, 0.2651, 0.0286], ["O", 0.1231, 0.5393, 0.85], ["O", 0.3167, 0.4747, 0.7135], ["Mg", 0.7362, 0.1252, 0.4487], ["Mg", 0.9981, 0.7037, 0.1491], ["O", 0.7766, 0.5234, 0.9664], ["O", 0.7182, 0.534, 0.6724], ["O", 0.5417, 0.6657, 0.0284], ["Mg", 0.461, 0.507, 0.0081], ["O", 0.7631, 0.7551, 0.8665], ["Mg", 0.6407, 0.9595, 0.9265], ["O", 0.6838, 0.2922, 0.8203], ["Mg", 0.1346, 0.9014, 0.8557], ["Ga", 0.237, 0.8365, 0.131], ["O", 0.9734, 0.9077, 0.8938], ["O", 0.5486, 0.3472, 0.0125], ["Mg", 0.4757, 0.0279, 0.5604], ["Mg", 0.4005, 0.7647, 0.9719], ["O", 0.5445, 0.1622, 0.4912], ["O", 0.463, 0.4739, 0.1816], ["O", 0.1196, 0.8536, 0.6893], ["O", 0.5306, 0.5086, 0.8444], ["O", 0.0911, 0.6435, 0.3486], ["O", 0.0184, 0.8252, 0.4726], ["O", 0.2006, 0.4536, 0.1852], ["O", 0.0378, 0.3916, 0.3522], ["Ga", 0.9692, 0.2581, 0.9416], ["Ga", 0.5136, 0.1352, 0.3394], ["O", 0.5162, 0.0215, 0.7232], ["Mg", 0.9135, 0.8855, 0.3529], ["Ga", 0.0003, 0.0561, 0.4993], ["O", 0.4749, 0.2835, 0.2939], ["O", 0.1755, 0.6217, 0.5825], ["Ga", 0.083, 0.3455, 0.2037], ["O", 0.9373, 0.5474, 0.1782], ["Mg", 0.7323, 0.4243, 0.3724], ["O", 0.7521, 0.1414, 0.6147]]}, "structure_after_r2scan": {"lattice_angstrom": [[11.761, 0.203, -0.13], [0.203, 11.688, 0.093], [-0.13, 0.093, 11.698]], "sites_fractional": [["Mg", 0.4837, 0.3165, 0.4797], ["Ga", 0.5401, 0.3631, 0.7951], ["O", 0.1788, 0.2524, 0.6941], ["O", 0.7967, 0.2727, 0.3728], ["O", 0.597, 0.8835, 0.1747], ["O", 0.3167, 0.3258, 0.5122], ["Mg", 0.0064, 0.3158, 0.679], ["Mg", 0.3363, 0.31, 0.6812], ["Ga", 0.4374, 0.2447, 0.97], ["O", 0.1015, 0.1688, 0.9443], ["O", 0.5588, 0.108, 0.9719], ["Ga", 0.925, 0.7642, 0.8814], ["O", 0.5651, 0.7252, 0.7501], ["Mg", 0.4189, 0.7645, 0.523], ["O", 0.8512, 0.19, 0.0156], ["O", 0.2424, 0.0211, 0.7984], ["Mg", 0.2024, 0.1952, 0.5212], ["O", 0.0115, 0.2134, 0.532], ["Ga", 0.1466, 0.7313, 0.4693], ["O", 0.2, 0.965, 0.2037], ["O", 0.9708, 0.7005, 0.7368], ["O", 0.9289, 0.3803, 0.8389], ["O", 0.8205, 0.5524, 0.4206], ["Ga", 0.5839, 0.5023, 0.5874], ["O", 0.7165, 0.4305, 0.2015], ["O", 0.9775, 0.2143, 0.2371], ["O", 0.8895, 0.0471, 0.3908], ["Mg", 0.4889, 0.5559, 0.3326], ["Mg", 0.7325, 0.7001, 0.4164], ["O", 0.9912, 0.4779, 0.6282], ["Mg", 0.7179, 0.7097, 0.706], ["Mg", 0.2723, 0.9687, 0.3912], ["Ga", 0.4973, 0.8647, 0.7501], ["O", 0.5844, 0.4523, 0.4359], ["O", 0.3272, 0.5365, 0.3645], ["Ga", 0.772, 0.8469, 0.169], ["Mg", 0.5999, 0.8953, 0.3481], ["Ga", 0.5765, 0.3507, 0.1734], ["Mg", 0.3413, 0.3877, 0.2552], ["Mg", 0.8695, 0.0246, 0.9616], ["O", 0.201, 0.2198, 0.1955], ["O", 0.4814, 0.893, 0.9059], ["Mg", 0.9687, 0.5347, 0.3504], ["Ga", 0.2507, 0.9307, 0.6568], ["O", 0.336, 0.1384, 0.013], ["Mg", 0.637, 0.146, 0.7268], ["Ga", 0.8549, 0.0804, 0.7102], ["Ga", 0.082, 0.5811, 0.6989], ["O", 0.3847, 0.7757, 0.1422], ["Mg", 0.3088, 0.0876, 0.1677], ["O", 0.314, 0.3703, 0.9676], ["Mg", 0.4343, 0.615, 0.7468], ["O", 0.6629, 0.2141, 0.15], ["O", 0.5252, 0.3656, 0.6375], ["Ga", 0.7963, 0.5401, 0.1287], ["O", 0.9992, 0.6668, 0.9834], ["O", 0.3644, 0.8187, 0.6805], ["O", 0.9327, 0.8479, 0.1911], ["O", 0.8141, 0.7377, 0.5752], ["O", 0.3027, 0.0395, 0.557], ["O", 0.9336, 0.9765, 0.6227], ["Mg", 0.6821, 0.224, 0.9781], ["O", 0.5745, 0.6922, 0.32], ["Ga", 0.9647, 0.8198, 0.6225], ["Mg", 0.818, 0.2318, 0.1929], ["Mg", 0.3028, 0.5073, 0.538], ["Ga", 0.952, 0.2626, 0.3911], ["Ga", 0.2744, 0.4794, 0.8608], ["O", 0.5245, 0.8826, 0.493], ["O", 0.9749, 0.1633, 0.7664], ["Mg", 0.4089, 0.0505, 0.8742], ["Ga", 0.208, 0.5851, 0.2662], ["O", 0.7506, 0.6967, 0.112], ["O", 0.4371, 0.2408, 0.8076], ["O", 0.131, 0.0676, 0.413], ["O", 0.042, 0.3623, 0.0463], ["O", 0.1696, 0.6912, 0.1481], ["Mg", 0.7672, 0.4331, 0.8184], ["Mg", 0.1738, 0.6641, 0.9737], ["O", 0.2741, 0.8078, 0.4407], ["O", 0.6426, 0.057, 0.3165], ["O", 0.7571, 0.0434, 0.827], ["Mg", 0.9868, 0.4982, 0.9503], ["Ga", 0.6889, 0.6673, 0.963], ["Ga", 0.5368, 0.7429, 0.1712], ["Mg", 0.8575, 0.5676, 0.5829], ["O", 0.227, 0.8246, 0.9718], ["O", 0.4563, 0.6014, 0.5725], ["O", 0.3363, 0.6138, 0.9204], ["Mg", 0.6271, 0.0493, 0.1416], ["Mg", 0.0921, 0.0913, 0.2484], ["O", 0.7599, 0.8346, 0.3324], ["O", 0.7519, 0.9631, 0.0554], ["Ga", 0.1357, 0.143, 0.7954], ["O", 0.3926, 0.0451, 0.3048], ["Mg", 0.2032, 0.2643, 0.0289], ["O", 0.1259, 0.5386, 0.8503], ["O", 0.3211, 0.4742, 0.7153], ["Mg", 0.7399, 0.1245, 0.4437], ["Mg", 0.9978, 0.7018, 0.1507], ["O", 0.7773, 0.526, 0.9656], ["O", 0.7188, 0.5328, 0.6705], ["O", 0.546, 0.6693, 0.0243], ["Mg", 0.4703, 0.5134, 0.0068], ["O", 0.7671, 0.7574, 0.863], ["Mg", 0.64, 0.9652, 0.9211], ["O", 0.6803, 0.2906, 0.82], ["Mg", 0.1328, 0.9041, 0.857], ["Ga", 0.238, 0.8329, 0.1335], ["O", 0.9733, 0.909, 0.8968], ["O", 0.5445, 0.3472, 0.0118], ["Mg", 0.4732, 0.0243, 0.5611], ["Mg", 0.398, 0.7662, 0.972], ["O", 0.5372, 0.1595, 0.4954], ["O", 0.4703, 0.4794, 0.1809], ["O", 0.1209, 0.859, 0.691], ["O", 0.5328, 0.5075, 0.8431], ["O", 0.0909, 0.6402, 0.3535], ["O", 0.0177, 0.8258, 0.4743], ["O", 0.1991, 0.4508, 0.19], ["O", 0.0396, 0.3851, 0.3547], ["Ga", 0.9663, 0.2603, 0.9421], ["Ga", 0.5087, 0.1344, 0.3428], ["O", 0.5207, 0.0197, 0.7243], ["Mg", 0.912, 0.8858, 0.3516], ["Ga", 0.0005, 0.0519, 0.4999], ["O", 0.477, 0.2844, 0.2912], ["O", 0.179, 0.6239, 0.5858], ["Ga", 0.0828, 0.344, 0.205], ["O", 0.9381, 0.549, 0.186], ["Mg", 0.732, 0.4257, 0.3699], ["O", 0.7527, 0.1458, 0.6095]]}, "run_times": ["r²SCAN and HSE06 on the channel's crystal in our DFT code (8 atoms): 8 s on 16 vCPUs (Intel Xeon).", "melt, quench and vibrations of the glass with PET-MAD, 6 runs (132 atoms): 2,598 to 3,046 s each on 4 vCPUs (AMD EPYC).", "r²SCAN relaxation of the glass in our DFT code, 6 runs (132 atoms): 172 to 951 s each on 16 vCPUs (AMD EPYC, Intel Xeon).", "levels of the glass in our DFT code, once with HSE06 and twice with dielectric-dependent PBE0, 6 runs (132 atoms): 370 to 1,791 s each on 16 vCPUs (AMD EPYC, Intel Xeon).", "melt and quench of the insulator on the channel with PET-MAD, 10 runs (301 atoms): 788 to 1,693 s each on 16 vCPUs (AMD EPYC, Intel Xeon).", "r²SCAN relaxation of the stack in our DFT code, 10 runs (397 atoms): 201 to 540 s each on 16 vCPUs (AMD EPYC, Intel Xeon)."]}